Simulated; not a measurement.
{"formula": "RbMgAuSe2", "space_group": "Cmme", "property": "lattice thermal conductivity", "of": {"temperature_K": 300}, "method": {"name": "the phonons' Boltzmann equation with three-phonon, four-phonon and isotope scattering, and wave-like tunnelling between branches, on forces from r²SCAN+rVV10", "program": "The DFT code, phono3py 4.13 and FourPhonon 1.3, with our own scripts for the force constants", "known_error": "In our test of r²SCAN near 300 K on 7 crystals with such strongly damped phonons, it was typically a factor of 1.4 from the measured value, and mostly too low."}, "notes": ["The crystal is taken as perfectly ordered, and any mixing of its elements on one kind of site, as in a solid solution, would usually lower the conductivity, and greatly if their masses differ widely.", "The conductivity is a mean over directions, for the perfect lattice as it is at 0 K, whether or not that survives to this temperature.", "The force constants were fitted to the forces in 128 randomly displaced supercells, with Born charges found by perturbation theory with r²SCAN.", "The strongest bonds set the cubic forces' share, which says little of a loosely held atom.", "The carriers' medians are weighted by the heat that each mode carries, and that of the free path needn't be the product of the other two. These medians follow whichever modes still carry the heat, so more scattering can raise them.", "The carriers' speed along a direction is only its part that way, and the figures that name no direction are of the mean.", "Branches are counted from the lowest at each wavevector.", "The phonons' mesh has 990 wavevectors, and a listed mode's share of the heat is that of all its equivalent wavevectors together. The modes nearest Γ also stand for the longer waves that the mesh misses, so their shares, and those of the lowest frequencies, depend on the mesh. The four-phonon rates are sampled at random, so the lifetime and share of a mode that is scattered mostly that way can be far off.", "Tunnelling between branches is in the conductivity, and is left out of the shares of the heat and of the medians.", "Wavevectors q are in the reciprocal axes of the conventional cell. After ≡ comes the shortest equivalent one.", "The values leave out spin–orbit coupling.", "The remaining notes are on the crystal's structure and ground state.", "The gap in r²SCAN+rVV10 is typically 20 to 30% too narrow, by our tests.", "With spin–orbit coupling a gap in r²SCAN+rVV10 is usually too narrow, so it needn't be nearer the real one than the gap without."], "caution": "Some of these results are doubtful; see the notes after them.", "structure": {"cell": {"a": 6.44, "b": 14.193, "c": 6.039}, "sites": [["Rb", "4g", 0, 0.25, 0.2835], ["Mg", "4a", 0.25, 0, 0], ["Au", "4d", 0, 0, 0.5], ["Se", "8m", 0, 0.1158, 0.7975]], "relaxed_in": "r²SCAN+rVV10", "starting_structure": "a calculated one from the Alexandria database"}, "values": {"conductivity_W_per_m_K": 0.65, "conductivity_by_axis_W_per_m_K": {"a": 0.99, "b": 0.42, "c": 0.55}, "isotopically_pure_conductivity_W_per_m_K": 0.67, "conductivity_in_100_nm_grains_W_per_m_K": 0.59, "conductivity_by_axis_within_one_100_nm_grain_W_per_m_K": {"a": 0.93, "b": 0.35, "c": 0.49}, "frequency_below_which_heat_is_carried_in_100_nm_grains_cm-1": {"50%": 52, "90%": 286}, "percent_of_heat_by_the_lowest_three_branches_in_100_nm_grains": 42, "lattice_thermal_diffusivity_mm2_per_s": 0.46, "isochoric_heat_capacity_MJ_per_m3_K": 1.43, "heat_carriers": {"median_free_path_nm": 2.4, "median_speed_km_per_s": 1.4, "median_lifetime_ps": 2.9, "percent_of_heat_capacity_that_carries_half_the_heat": 5.5}, "heat_carriers_along_the_best_direction": {"median_speed_km_per_s": 1.4, "median_lifetime_ps": 1.1, "percent_of_heat_capacity_that_carries_half_the_heat": 5.9}, "heat_carriers_along_the_worst_direction": {"median_speed_km_per_s": 1.1, "median_lifetime_ps": 6.1, "percent_of_heat_capacity_that_carries_half_the_heat": 0.3}, "frequency_below_which_heat_is_carried_cm-1": {"50%": 43, "90%": 283}, "percent_of_heat_by_frequency_cm-1": {"0 to 50": 54, "50 to 100": 16, "100 to 150": 7, "150 to 200": 1, "200 to 250": 5, "250 to 300": 11, "300 to 350": 6}, "percent_of_heat_by_branch": {"1": 16, "2": 18, "3": 14, "4": 1, "5": 1, "6": 2, "7 to 30": 48}, "modes_that_carry_the_most_heat": [{"branch": 3, "at": "q = (0, 1/5, 0)", "equivalent_wavevectors": 2, "frequency_cm-1": 14, "speed_km_per_s": 2.8, "lifetime_ps": 47, "percent_of_heat": 3.4}, {"branch": 1, "at": "q = (0, 0, 1/11)", "equivalent_wavevectors": 2, "frequency_cm-1": 7, "speed_km_per_s": 1.4, "lifetime_ps": 100, "percent_of_heat": 2.0}, {"branch": 2, "at": "q = (1/9, 1/5, 0)", "equivalent_wavevectors": 4, "frequency_cm-1": 13, "speed_km_per_s": 1.9, "lifetime_ps": 28, "percent_of_heat": 1.9}, {"branch": 2, "at": "q = (1/9, 0, 0)", "equivalent_wavevectors": 2, "frequency_cm-1": 8, "speed_km_per_s": 1.4, "lifetime_ps": 80, "percent_of_heat": 1.8}, {"branch": 3, "at": "q = (0, 0, 1/11)", "equivalent_wavevectors": 2, "frequency_cm-1": 13, "speed_km_per_s": 2.5, "lifetime_ps": 21, "percent_of_heat": 1.3}, {"branch": 2, "at": "q = (0, 1/5, 1/11)", "equivalent_wavevectors": 4, "frequency_cm-1": 9, "speed_km_per_s": 1.2, "lifetime_ps": 48, "percent_of_heat": 1.3}, {"branch": 3, "at": "q = (1/9, 0, 1/11)", "equivalent_wavevectors": 4, "frequency_cm-1": 20, "speed_km_per_s": 2.4, "lifetime_ps": 10, "percent_of_heat": 1.1}, {"branch": 3, "at": "q = (1/9, 1/5, 1/11)", "equivalent_wavevectors": 8, "frequency_cm-1": 22, "speed_km_per_s": 2.2, "lifetime_ps": 5.8, "percent_of_heat": 0.9}], "heat_capacity_weighted_anharmonic_linewidth_percent_of_frequency": 6.5, "that_linewidth_without_four_phonon_scattering_percent": 2.9, "cubic_forces_at_classical_thermal_displacements_percent_of_harmonic": 26, "four_phonon_percent_of_heat_carrying_phonons_scattering": 24, "tunnelling_percent_of_conductivity": 16}, "ground_state": {"method": "r²SCAN+rVV10", "program": "dft", "energy_above_hull_meV_per_atom": 0, "magnetic_order": "none"}, "notes_on_the_results": {"notes": ["The conductivity would be 38% higher without four-phonon scattering, and 2% lower in the relaxation-time approximation.", "Our own correction for the longest sound waves, which phono3py's mesh samples poorly, gives 7% of the conductivity.", "The grains' walls are taken to scatter every phonon. The conductivity in grains includes 0.11 W/(m K) of tunnelling, which was calculated again with the walls' scattering added to the modes' widths. The values by axis within one grain include tunnelling.", "Tunnelling isn't calculated again for the mean values without four-phonon scattering and with one isotope of each element, but is held at 0.11 W/(m K).", "By the fitted force constants, the lowest optical mode at Γ is 35 cm⁻¹, moving the atoms mostly along a, with 66% of its kinetic energy on Rb and 33% on Au; and the lowest mode of the waves that double the cell, at the zone-boundary point q = (1, 0, 0) ≡ (0, 1, 0), is 12 cm⁻¹, moving the atoms mostly along a, with 62% of its kinetic energy on Au and 33% on Se. Under 40 cm⁻¹ the fit can be off by tens of cm⁻¹, and can hide a weak instability. A mode can be low because its atoms are heavy, so these shares needn't show which atom is held most loosely.", "At 300 K its phonons are strongly damped. Heat then also shifts their frequencies, which is left out, and can change the value by a third or more.", "A separate calculation of its harmonic spectrum, by frozen waves, found no imaginary mode at its own wavevectors."]}, "run_times": {"this_property": ["Drawing of randomly displaced supercells: 1 s on 4 vCPUs (AMD EPYC).", "r²SCAN+rVV10 single point, 132 runs: from 6 s (40 atoms, 6 k-points) to 54 s (50 atoms, 2×2×2 k-mesh) on 16 vCPUs, summing to 45 min.", "r²SCAN DFPT permittivity and Born charges with their ground state (10 atoms, 75 k-points, further k-points of its own for the field's response): 36 s on 16 vCPUs (Intel Xeon).", "phono3py and FourPhonon, phonon Boltzmann transport with three-phonon scattering and randomly sampled four-phonon processes, after a fit of force constants to given forces (10 atoms, 990 three-phonon q-points): 4.6 min on 16 vCPUs (AMD EPYC).", "Together these used 13 vCPU-hours."]}}